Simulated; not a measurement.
{"formula": "La4ScGa5", "space_group": "P4/mmm", "property": "orbital make-up of the electronic states", "method": {"name": "r²SCAN, with Löwdin's projections of the states", "program": "our DFT code", "known_error": "In our tests on 61 crystals, our DFT code and VASP agreed within 0.05 eV on a centre and 1 point on a share nine times in ten, but another choice of orbitals often changes a share by 10 to 60% of itself, and typically moves a centre by 0.1 eV, or by 0.3 for an early metal's d and 0.7 for a metal's p."}, "notes": ["Our DFT code projects the states on free atoms' orbitals, made orthogonal by Löwdin's method, and our own script averages over energy, so counts and shares are approximate.", "A shell's centre is the mean energy of the middle 80% of its filled states, over all its element's atoms, and its marks are the means around their 10% and 90% points. Its count includes its share of the bonds, so a formally empty shell has one too.", "Energies are from the Fermi level, and states are counted down to −12 eV, or −17 for La 5d, Sc 3d, Ga 4s and Ga 4p. A shell may have gaps between its marks, so its centre is a mean and needn't be a level. Weight in a distant band can pull a mark far out, and the centre too.", "Densities of states are of both spins, and are converged to about 5%, except beside narrow peaks and in dips. Those at the Fermi level are averaged over about 0.1 eV, so beside a steep edge they take in its tail.", "The rest of the states lies in shells that aren't named, such as most elements' outer s, or in no orbital, as between the atoms. Most metals' empty p shells aren't projected on, so their neighbours' counts and shares take in part of that weight.", "The d shells of La and Sc are wide enough to take in part of the neighbours' states, so their weight in the filled states and at the Fermi level can be too high.", "The f shell of La is empty in the free atom, so its count is mixed in from other states, and its weight in the filled states and at the Fermi level depends much on the projection."], "structure": {"cell": {"a": 3.641, "c": 18.902}, "sites": [["La", "2g", 0, 0, 0.1857], ["La", "2g", 0, 0, 0.395], ["Sc", "1a", 0, 0, 0], ["Ga", "1d", 0.5, 0.5, 0.5], ["Ga", "2h", 0.5, 0.5, 0.0749], ["Ga", "2h", 0.5, 0.5, 0.2894]], "relaxed_in": "r²SCAN", "starting_structure": "a calculated one from the Alexandria database"}, "values": {"filled_shells": {"La 5d": {"electrons_per_atom": 2.2, "centre_eV": -1.91, "lower_mark_eV": -5.8, "upper_mark_eV": -0.3}, "La 4f": {"electrons_per_atom": 0.2, "centre_eV": -1.01, "lower_mark_eV": -3.6, "upper_mark_eV": -0.2}, "Sc 3d": {"electrons_per_atom": 1.8, "centre_eV": -1.77, "lower_mark_eV": -5.7, "upper_mark_eV": -0.3}, "Ga 4s": {"electrons_per_atom": 1.2, "centre_eV": -5.95, "lower_mark_eV": -7.3, "upper_mark_eV": -3.8}, "Ga 4p": {"electrons_per_atom": 2.0, "centre_eV": -1.62, "lower_mark_eV": -4.4, "upper_mark_eV": -0.4}}, "states_at_the_fermi_level_per_eV_per_atom": 0.45, "mean_states_per_eV_per_atom_in_ranges_from_the_fermi_level": {"−1.5 to 0 eV": 0.73, "−0.3 to 0 eV": 0.71, "0 to 0.3 eV": 0.42, "0 to 1.5 eV": 0.94}, "shares_at_the_fermi_level_percent": {"La 5d": 47, "Ga 4p": 27, "Sc 3d": 11, "La 4f": 7, "Ga 4s": 4, "the rest": 4}, "states_at_the_fermi_level_per_eV_per_atom_of_its_element": {"La 5d": 0.53, "La 4f": 0.075, "Sc 3d": 0.5, "Ga 4s": 0.039, "Ga 4p": 0.25}}, "ground_state": {"method": "r²SCAN", "program": "our DFT code", "energy_above_hull_meV_per_atom": 76, "magnetic_order": "none"}, "notes_on_the_results": {"notes": ["Within 1.5 eV of the Fermi level the density of states, per eV and atom and averaged over about 0.1 eV, is highest (1.53) at +1.00 eV. Within 1.5 eV of the Fermi level it is lowest (0.40) at +0.15 eV."]}, "run_times": {"this_property": ["Our DFT code, r²SCAN single point with density of states (10 atoms, 300 k-points, 1,296-point k-mesh for the density of states): 27 s on 16 vCPUs (AMD EPYC)."]}}